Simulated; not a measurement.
{"formula": "BaPd3Cu2", "space_group": "P6/mmm", "property": "Bader charges", "method": {"name": "r²SCAN, with Bader's analysis of the density", "program": "our DFT code", "known_error": "In our tests on over 100 crystals, our DFT code's and VASP's mean charges of an element differed by 0.01 e in the median, and by about 0.3 e at most, in perchlorates, where our DFT code's match a calculation with all the electrons."}, "notes": ["A Bader charge is not an oxidation state: in a salt it's usually smaller, and in an alloy it also counts how the atoms share the space.", "Our own script averages the atoms' charges, and gives any maximum of the density on a bond between two like atoms of a non-metal or metalloid to those atoms.", "Electrons between the atoms, as in an electride, count as an atom's unless the density has a maximum there."], "structure": {"cell": {"a": 5.571, "c": 4.048}, "sites": [["Ba", "1a", 0, 0, 0], ["Pd", "3g", 0.5, 0, 0.5], ["Cu", "2c", "1/3", "2/3", 0]], "relaxed_in": "r²SCAN", "starting_structure": "a calculated one from the Alexandria database"}, "values": {"mean_charges_e": {"Ba": 1.29, "Pd": -0.46, "Cu": 0.05}, "mean_basin_volumes_Å3": {"Ba": 23.7, "Pd": 19.4, "Cu": 13.5}}, "ground_state": {"method": "r²SCAN", "program": "our DFT code", "energy_above_hull_meV_per_atom": 0, "magnetic_order": "none"}, "run_times": {"this_property": ["Our DFT code, r²SCAN single point with Bader charges (6 atoms, 972 k-points): 20 s on 4 vCPUs (AMD EPYC)."]}}